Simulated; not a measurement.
{"formula": "YPdPt4Al2", "space_group": "I4/mmm", "property": "relaxed structure and formation energy", "method": {"name": "r²SCAN", "program": "our DFT code", "known_error": "On alloys and other crystals with few anions or none in our tests, it missed measured formation enthalpies by 0.05 eV per atom and volumes by 1.5% on average. Its competing phases and elements may have used one too. Put on one zero, their energies agreed within 0.13 meV per atom in nine of ten, but about one magnetic run in fifty ended in another state."}, "notes": ["A learned potential took the relaxation's first steps, and DFT finished it. No distortion of lower symmetry was looked for, except any that an order of spins or orbitals brings, so the crystal may be unstable against one.", "The values with spin–orbit coupling rest on a further run, with no atom moved. All the others leave it out. In our tests on six compounds, our DFT code and VASP differed by 0.01 eV per atom on average in the coupling's effect on the formation energy.", "The hull is built from a list of measured and predicted phases of these elements, in the same method. Most of those were relaxed by a learned potential and then loosely by DFT, which in a few left the potential's cell as it was.", "In our tests the cohesive energies of 22 transition metals missed by 0.4 eV per atom on average, and a compound carries its elements' errors in proportion.", "The states at the Fermi level are averaged over about 0.1 eV.", "The formation energy is relative to hcp Y (ferromagnetic in r²SCAN, unlike the real metal; the moments lower that metal by about 40 meV per Y atom), fcc Pd (ferromagnetic in r²SCAN, unlike the real metal; the moments lower that metal by about 10 meV per Pd atom), fcc Pt and fcc Al.", "Our list of phases has no other structure of this formula, so none was compared."], "structure": {"cell": {"a": 4.09, "c": 15.087}, "sites": [["Y", "2a", 0, 0, 0], ["Pd", "2b", 0, 0, 0.5], ["Pt", "8g", 0, 0.5, 0.1442], ["Al", "4e", 0, 0, 0.2525]], "relaxed_in": "r²SCAN", "before_relaxation": {"source": "a calculated one, made by putting other elements into a structure from the Materials Project or the Crystallography Open Database and relaxing it with the learned potential PET-OMat", "space_group": "I4/mmm", "cell": {"a": 4.114, "c": 15.187}, "sites": [["Y", "2a", 0, 0, 0], ["Pd", "2b", 0, 0, 0.5], ["Pt", "8g", 0, 0.5, 0.1437], ["Al", "4e", 0, 0, 0.252]]}}, "values": {"formation_energy_eV_per_atom": -1.135, "energy_above_hull_meV_per_atom": 0, "cohesive_energy_eV_per_atom": 5.9, "band_gap_eV": 0.0, "states_at_fermi_level_per_eV_per_atom": 0.2, "unenhanced_sommerfeld_coefficient_mJ_per_K2_per_mol_of_atoms": 0.46, "density_g_per_cm3": 13.55, "volume_Å3_per_atom": 15.77, "magnetic_order": "none", "formation_energy_with_spin_orbit_eV_per_atom": -1.102, "band_gap_with_spin_orbit_eV": 0.0, "states_at_fermi_level_with_spin_orbit_per_eV_per_atom": 0.2, "dimensions_of_bonding": 3, "is_polar": false, "nearest_neighbours_Å": {"Pt–Al": 2.57, "Y–Pd": 2.89}, "neighbours": {"Y": "4 Pd at 2.89 Å and 8 Pt at 2.99 Å [cuboctahedron]", "Pd": "4 Y at 2.89 Å and 8 Pt at 2.99 Å [cuboctahedron]", "Pt": "4 Al (2 at 2.57 and 2 at 2.62 Å), 4 Pt at 2.89 Å, 2 Y at 2.99 Å and 2 Pd at 2.99 Å", "Al": "8 Pt (4 at 2.57 and 4 at 2.62 Å) and 4 Al at 2.89 Å [distorted cuboctahedron]"}, "shortest_distances_of_other_pairs_Å": {"Pd–Al": 3.73, "Y–Al": 3.81}, "lowest_mixture_of_other_formulas": [{"formula": "YPt5Al2", "space_group": "I4/mmm", "share_of_atoms": 0.669, "formation_energy_eV_per_atom": -1.141, "structure_is_by_analogy": true}, {"formula": "Pd2Al", "space_group": "Pnma", "share_of_atoms": 0.171, "formation_energy_eV_per_atom": -0.828, "structure_is_from": "the Materials Project"}, {"formula": "Y6Pt13Al4", "space_group": "Im-3m", "share_of_atoms": 0.145, "formation_energy_eV_per_atom": -1.282}, {"formula": "Y8Pd24Al", "space_group": "Pm-3m", "share_of_atoms": 0.015, "formation_energy_eV_per_atom": -0.922, "structure_is_by_analogy": true}], "energy_above_that_mixture_meV_per_atom": -31}, "notes_on_the_results": {"notes": ["No lower state came from starting with parallel spins."]}, "run_times": {"relaxation_and_ground_state": ["The learned potential PET-MAD, first guess at the structure, which DFT may not use (8 atoms): 11 s on 4 vCPUs (AMD EPYC).", "Our DFT code, r²SCAN single point, 5 runs (8 atoms): from 7 s (243 k-points, light settings) to 15 s (800 k-points) on 4 vCPUs (AMD EPYC), summing to 51 s.", "Our DFT code, r²SCAN relaxation (8 atoms, 400 k-points, 5 steps): 15 s on 4 vCPUs (AMD EPYC).", "Our DFT code, r²SCAN relaxation (8 atoms, 800 k-points, 4 steps): 12 s on 16 vCPUs (AMD EPYC).", "Our DFT code, r²SCAN single point with band energies (8 atoms, 400 k-points, bands at 172 k-points): 19 s on 4 vCPUs (AMD EPYC).", "Our DFT code, r²SCAN single point with density of states (8 atoms, 147 k-points, 1,176-point k-mesh for the density of states): 18 s on 4 vCPUs (AMD EPYC).", "Our DFT code, r²SCAN+SOC single point with density of states (8 atoms, 147 k-points, 1,176-point k-mesh for the density of states): 13 s on 16 vCPUs (AMD EPYC).", "Together these used 14 vCPU-minutes."]}}